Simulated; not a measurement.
{"formula": "SrCuIn6", "space_group": "P4/mmm", "property": "optical response and colour of a metal", "method": {"name": "r²SCAN", "program": "dft", "known_error": "In our tests on 21 metals, its reflectance near 633 nm missed the measured one by 4 percentage points in the median, but by 19 to 28 in copper, TiN and AuAl₂, and in an earlier test by 38 in VN."}, "notes": ["The spectrum is that of independent particles, without local fields or spin–orbit coupling. The free electrons' damping isn't calculated, but taken as 0.1 eV. The transitions between bands are smeared by 0.1 eV, and their lifetimes, which would smooth peaks and dips, are left out.", "A reflectance is a flat surface's at normal incidence, and the colour is that of its mirror reflection in daylight. They and ε are means over polarisations. The film is free-standing and has that mean ε, and the sunlight is AM1.5G. The sphere is far smaller than the wavelength, and a value for a range is a mean over photon energy. The dip is the lowest clear local minimum from 390 to 750 nm, and its place is only rough.", "The lowest plasmon is taken as the first energy at which ε₁ rises through zero with an ε₂ under 2, or under 5 if that zero is sharp. The strongest peak of energy loss can lie far higher. Over 8 eV ε₁ often grazes zero, so the plasmon can be many eV wide, and another zero could have counted. Its energy hasn't been tested against measurement."], "structure": {"cell": {"a": 4.788, "c": 8.993}, "sites": [["Sr", "1a", 0, 0, 0], ["Cu", "1b", 0, 0, 0.5], ["In", "2h", 0.5, 0.5, 0.1528], ["In", "4i", 0, 0.5, 0.3374]], "relaxed_in": "r²SCAN", "starting_structure": "a calculated one from the Open Quantum Materials Database"}, "values": {"unscreened_plasma_energy_of_free_electrons_eV": 4.86, "least_unscreened_plasma_energy_over_polarisations_eV": 3.96, "polarisation_of_plasmon_and_onset": "across c", "lowest_plasmon_eV": 11.14, "interband_onset_eV": null, "reflectance_percent": {"450 nm": 70, "550 nm": 64, "633 nm": 66, "650 nm": 67}, "permittivity_at_633_nm": {"ε1": -8.1, "ε2": 24}, "dip_in_reflectance": {"wavelength_nm": 560, "reflectance_percent": 64}, "interband_ε2": {"0.5 eV": 92, "0.75 eV": 46, "1 eV": 39, "1.25 eV": 32, "1.5 eV": 31, "2 eV": 24, "3 eV": 13, "5 eV": 3.0}, "plasmonic_quality_−ε1/ε2_at_633_nm": 0.34, "colour_CIELAB": {"L*": 84, "a*": 2, "b*": -3, "C*": 4}, "sunlight_absorbed_by_an_opaque_piece_percent": 32, "daylight_through_a_10_nm_film_percent": 17, "width_of_hyperbolic_range_eV": 0.0, "absorption_of_a_small_sphere_in_water_um2_per_um3": {"400 to 700 nm": 11, "700 to 1350 nm": 3.9}, "mean_interband_ε2_from_800_to_2500_nm": 43}, "ground_state": {"method": "r²SCAN", "program": "dft", "energy_above_hull_meV_per_atom": 21, "magnetic_order": "none"}, "notes_on_the_results": {"notes": ["The free electrons' plasma energy is 4.86 eV (5.2 across c and 4.0 along c). The plasmon is given for light polarised across c, where the crystal conducts best. With the transitions between bands, the lowest plasmon lies at 11.14 eV, where that polarisation's ε₁ rises through zero and ε₂, with the free electrons' part, is 0.29.", "For light polarised across c, the ε₂ of the transitions between bands is already over 1 at 0.3 eV, the lowest energy that is looked at, so no onset is given. A clear window, in which it stays under 1 just above the plasmon, is looked for only where the plasmon lies under 5 eV.", "At 633 nm, by axis, ε is −14 + 21i across c and 4.6 + 31i along c. Depending on the polarisation, it reflects 70% across c and 58% along c, a contrast of 12 points.", "The absorption of a small sphere of it in water has no strong, clear peak between 0.5 and 5 eV, but rises to 122 μm² per μm³ by 5 eV. The sphere's plasmon needs ε₁ near −3.5 and a small ε₂.", "From 1.08 eV to 2.16 eV, ε₁ is negative for one polarisation and positive for another, and that is the widest of several such stretches. But to count as hyperbolic it has to be larger in size than ε₂ in both, and no such range is 0.05 eV wide. Within that stretch it comes nearest at 1.52 eV, where ε is −11 + 33i across c and 7.0 + 31i along c."]}, "run_times": {"this_property": ["r²SCAN single point with independent-particle optics (8 atoms, 294 k-points, 147-point k-mesh for the optics, 118 bands, k·p interpolation between the k-points): 64 s on 4 vCPUs (AMD EPYC)."]}}